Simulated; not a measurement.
{"series": "The ions of RuOBrₙ, in the gas", "what_changes": "the number of Br ligands, n", "about": "These values are gathered from the members' own records, and the series may have further members that aren't given here. A pair of members is compared in the methods that have both. The methods disagree on it if two put it in opposite orders, each by more than any stated margin, and it's otherwise too close to tell if one is within that margin. Signs are counted likewise. A percentage is null where the mean size is within the margin. Agreement between methods doesn't show that they're right.", "quantities": [{"quantity": "the vertical ionisation energy, in eV", "methods_and_checks": ["Single points in PySCF, in a triple-zeta basis with diffuse functions (quadruple zeta for CCSD(T)), on ωB97X-D3(BJ) structures, with a shared spin–orbit shift and, unless the value is vertical, zero-point energy. A member may never have been made. The check that follows covers only the members that are marked as within it. On 24 measured vertical ionisation energies of transition metals' compounds (d⁰ and d¹⁰ halides and oxides, metallocenes and two carbonyls), ωB97M-V is off by a mean of 0.22 eV (2.3%), which passes the limit of 5% that was set beforehand, as do its trends."], "members": [{"member": "RuO", "note": "It's within the check.", "ωB97M-V": 8.41, "PBE0-D3(BJ)": 8.65, "r²SCAN-D4": 8.79, "B2GP-PLYP-D3(BJ)": 8.48, "CCSD(T)": 8.56}, {"member": "RuOBr", "note": "The methods disagree on the spin of RuOBr: the doublet is lower in ωB97M-V, by up to 0.02 eV. The relaxed RuOBr is taken as the quartet in every method. In r²SCAN-D4, RuOBr⁺ at the neutral's structure slid away from the electronic state that it started in. Its own record has more doubts.", "ωB97M-V": 9.54, "PBE0-D3(BJ)": 9.48, "r²SCAN-D4": 9.26, "B2GP-PLYP-D3(BJ)": 9.18, "CCSD(T)": 9.34}, {"member": "RuOBr2", "note": "The methods disagree on the spin of RuOBr2: the triplet is lower in r²SCAN-D4, by up to 0.03 eV. The relaxed RuOBr2 is taken as the singlet in every method. In the reference determinant of B2GP-PLYP-D3(BJ), RuOBr2⁺ at the neutral's structure is a mixture of spins (⟨S²⟩ is 0.97, against 0.75 for a pure doublet), which makes B2GP-PLYP-D3(BJ) less sure. Its own record has more doubts.", "ωB97M-V": 9.68, "PBE0-D3(BJ)": 9.4, "r²SCAN-D4": 9.08, "B2GP-PLYP-D3(BJ)": 9.48, "CCSD(T)": 9.37}, {"member": "RuOBr3", "ωB97M-V": 9.72, "PBE0-D3(BJ)": 9.34, "r²SCAN-D4": 8.99, "B2GP-PLYP-D3(BJ)": 9.17, "CCSD(T)": 9.39}, {"member": "RuOBr4", "ωB97M-V": 9.8, "PBE0-D3(BJ)": 9.34, "r²SCAN-D4": 9.07, "B2GP-PLYP-D3(BJ)": 9.41, "CCSD(T)": 9.56}], "agreement": {"margin": 0.05, "all methods": {"on_each_member's_sign": {"agree": 5, "disagree": 0}, "on_each_pair's_order": {"agree": 4, "disagree": 4, "too_close_to_tell": 2}}, "PBE0-D3(BJ) against ωB97M-V": {"on_each_member's_sign": {"agree": 5, "disagree": 0}, "on_each_pair's_order": {"agree": 4, "disagree": 4, "too_close_to_tell": 2}, "mean_difference": -0.188, "mean_absolute_difference_as_percent_of_the_mean_size": 3.0, "mean_absolute_difference_in_changes_between_members_as_percent_of_their_mean_size": 58.1}, "r²SCAN-D4 against ωB97M-V": {"on_each_member's_sign": {"agree": 5, "disagree": 0}, "on_each_pair's_order": {"agree": 5, "disagree": 3, "too_close_to_tell": 2}, "mean_difference": -0.392, "mean_absolute_difference_as_percent_of_the_mean_size": 5.8, "mean_absolute_difference_in_changes_between_members_as_percent_of_their_mean_size": 90.2}, "B2GP-PLYP-D3(BJ) against ωB97M-V": {"on_each_member's_sign": {"agree": 5, "disagree": 0}, "on_each_pair's_order": {"agree": 7, "disagree": 1, "too_close_to_tell": 2}, "mean_difference": -0.286, "mean_absolute_difference_as_percent_of_the_mean_size": 3.3, "mean_absolute_difference_in_changes_between_members_as_percent_of_their_mean_size": 48.3}, "CCSD(T) against ωB97M-V": {"on_each_member's_sign": {"agree": 5, "disagree": 0}, "on_each_pair's_order": {"agree": 7, "disagree": 0, "too_close_to_tell": 3}, "mean_difference": -0.186, "mean_absolute_difference_as_percent_of_the_mean_size": 2.6, "mean_absolute_difference_in_changes_between_members_as_percent_of_their_mean_size": 36.1}}}, {"quantity": "the adiabatic ionisation energy, in eV", "methods_and_checks": ["Single points in PySCF, in a triple-zeta basis with diffuse functions (quadruple zeta for CCSD(T)), on ωB97X-D3(BJ) structures, with a shared spin–orbit shift and, unless the value is vertical, zero-point energy. A member may never have been made. Each ion has the lowest form that any start reached. Other isomers weren't searched for, and may lie lower. The check that follows covers only the members that are marked as within it. On 23 measured adiabatic ionisation energies of transition metals' compounds (small oxides, carbonyls, Cp compounds and three monofluorides), ωB97M-V is off by a mean of 0.22 eV (2.9%), which passes the limit of 5% that was set beforehand, as do its trends."], "members": [{"member": "RuO", "note": "The methods disagree on the spin of RuO⁺: the quartet is lower in PBE0-D3(BJ) and r²SCAN-D4, by up to 0.39 eV. The relaxed RuO⁺ is taken as the doublet in every method. In PBE0-D3(BJ) and r²SCAN-D4 the adiabatic ionisation energy is above the vertical one, by up to 0.38 eV in electronic energy, which a method's own lowest structures and states couldn't give. These are single points on ωB97X-D3(BJ)'s, so at least one of the two values is poor there. Its own record has more doubts.", "ωB97M-V": 8.33, "PBE0-D3(BJ)": 8.81, "r²SCAN-D4": 9.14, "B2GP-PLYP-D3(BJ)": 8.44, "CCSD(T)": 8.53}, {"member": "RuOBr", "note": "The methods disagree on the spin of RuOBr: the doublet is lower in ωB97M-V, by up to 0.02 eV. The relaxed RuOBr is taken as the quartet in every method. The methods disagree on the spin of RuOBr⁺: the quintet is lower in r²SCAN-D4, by up to 0.07 eV. The relaxed RuOBr⁺ is taken as the singlet in every method.", "ωB97M-V": 8.99, "PBE0-D3(BJ)": 9.14, "r²SCAN-D4": 9.24, "B2GP-PLYP-D3(BJ)": 8.69, "CCSD(T)": 8.85}, {"member": "RuOBr2", "note": "The methods disagree on the spin of RuOBr2: the triplet is lower in r²SCAN-D4, by up to 0.03 eV. The relaxed RuOBr2 is taken as the singlet in every method. In the reference determinant of CCSD(T), RuOBr2 is a mixture of spins (⟨S²⟩ is 0.43, against 0.00 for a pure singlet), which makes CCSD(T) less sure. Its own record has more doubts.", "ωB97M-V": 9.62, "PBE0-D3(BJ)": 9.34, "r²SCAN-D4": 9.07, "B2GP-PLYP-D3(BJ)": 9.4, "CCSD(T)": 9.36}, {"member": "RuOBr3", "ωB97M-V": 9.54, "PBE0-D3(BJ)": 9.17, "r²SCAN-D4": 8.85, "B2GP-PLYP-D3(BJ)": 9.01, "CCSD(T)": 9.26}, {"member": "RuOBr4", "note": "RuOBr4⁺ has 1 new Br–Br contact at a bonding distance (2.27 Å). So this value isn't comparable with an intact ion's. In r²SCAN-D4 and B2GP-PLYP-D3(BJ) the adiabatic ionisation energy is above the vertical one, by up to 0.38 eV in electronic energy, which a method's own lowest structures and states couldn't give. These are single points on ωB97X-D3(BJ)'s, so at least one of the two values is poor there.", "ωB97M-V": 9.26, "PBE0-D3(BJ)": 9.24, "r²SCAN-D4": 9.39, "B2GP-PLYP-D3(BJ)": 9.79, "CCSD(T)": 9.5}], "agreement": {"margin": 0.05, "all methods": {"on_each_member's_sign": {"agree": 5, "disagree": 0}, "on_each_pair's_order": {"agree": 4, "disagree": 6}}, "PBE0-D3(BJ) against ωB97M-V": {"on_each_member's_sign": {"agree": 5, "disagree": 0}, "on_each_pair's_order": {"agree": 8, "disagree": 1, "too_close_to_tell": 1}, "mean_difference": -0.008, "mean_absolute_difference_as_percent_of_the_mean_size": 2.8, "mean_absolute_difference_in_changes_between_members_as_percent_of_their_mean_size": 68.1}, "r²SCAN-D4 against ωB97M-V": {"on_each_member's_sign": {"agree": 5, "disagree": 0}, "on_each_pair's_order": {"agree": 4, "disagree": 6}, "mean_difference": -0.01, "mean_absolute_difference_as_percent_of_the_mean_size": 5.3, "mean_absolute_difference_in_changes_between_members_as_percent_of_their_mean_size": 121.4}, "B2GP-PLYP-D3(BJ) against ωB97M-V": {"on_each_member's_sign": {"agree": 5, "disagree": 0}, "on_each_pair's_order": {"agree": 8, "disagree": 2}, "mean_difference": -0.082, "mean_absolute_difference_as_percent_of_the_mean_size": 3.7, "mean_absolute_difference_in_changes_between_members_as_percent_of_their_mean_size": 80.8}, "CCSD(T) against ωB97M-V": {"on_each_member's_sign": {"agree": 5, "disagree": 0}, "on_each_pair's_order": {"agree": 8, "disagree": 2}, "mean_difference": -0.048, "mean_absolute_difference_as_percent_of_the_mean_size": 2.4, "mean_absolute_difference_in_changes_between_members_as_percent_of_their_mean_size": 47.9}}}, {"quantity": "the adiabatic electron affinity, in eV", "methods_and_checks": ["Single points in PySCF, in a triple-zeta basis with diffuse functions (quadruple zeta for CCSD(T)), on ωB97X-D3(BJ) structures, with a shared spin–orbit shift and, unless the value is vertical, zero-point energy. A member may never have been made. Each ion has the lowest form that any start reached. Other isomers weren't searched for, and may lie lower. The check that follows covers only the members that are marked as within it. On 36 measured adiabatic electron affinities of transition metals' compounds (mostly oxides and carbonyls, with only two halides), ωB97M-V is off by a mean of 0.20 eV (9.8%), which passes the limit of 12% that was set beforehand, as do its trends."], "members": [{"member": "RuO", "note": "In the reference determinant of B2GP-PLYP-D3(BJ), RuO⁻ is a mixture of spins (⟨S²⟩ is 4.10, against 3.75 for a pure quartet), which makes B2GP-PLYP-D3(BJ) less sure.", "ωB97M-V": 1.32, "PBE0-D3(BJ)": 1.18, "r²SCAN-D4": 1.26, "B2GP-PLYP-D3(BJ)": 1.18, "CCSD(T)": 1.45}, {"member": "RuOBr", "note": "The methods disagree on the spin of RuOBr: the doublet is lower in ωB97M-V, by up to 0.02 eV. The relaxed RuOBr is taken as the quartet in every method.", "ωB97M-V": 2.58, "PBE0-D3(BJ)": 2.49, "r²SCAN-D4": 2.39, "B2GP-PLYP-D3(BJ)": 2.42, "CCSD(T)": 2.55}, {"member": "RuOBr2", "note": "The methods disagree on the spin of RuOBr2: the triplet is lower in r²SCAN-D4, by up to 0.03 eV. The relaxed RuOBr2 is taken as the singlet in every method. In the reference determinant of CCSD(T), RuOBr2 is a mixture of spins (⟨S²⟩ is 0.43, against 0.00 for a pure singlet), which makes CCSD(T) less sure.", "ωB97M-V": 3.18, "PBE0-D3(BJ)": 3.0, "r²SCAN-D4": 2.81, "B2GP-PLYP-D3(BJ)": 2.79, "CCSD(T)": 3.03}, {"member": "RuOBr3", "ωB97M-V": 4.07, "PBE0-D3(BJ)": 3.71, "r²SCAN-D4": 3.42, "B2GP-PLYP-D3(BJ)": 3.63, "CCSD(T)": 3.88}, {"member": "RuOBr4", "ωB97M-V": 4.54, "PBE0-D3(BJ)": 4.3, "r²SCAN-D4": 4.12, "B2GP-PLYP-D3(BJ)": 3.99, "CCSD(T)": 4.25}], "agreement": {"margin": 0.05, "all methods": {"on_each_member's_sign": {"agree": 5, "disagree": 0}, "on_each_pair's_order": {"agree": 10, "disagree": 0}}, "PBE0-D3(BJ) against ωB97M-V": {"on_each_member's_sign": {"agree": 5, "disagree": 0}, "on_each_pair's_order": {"agree": 10, "disagree": 0}, "mean_difference": -0.202, "mean_absolute_difference_as_percent_of_the_mean_size": 6.4, "mean_absolute_difference_in_changes_between_members_as_percent_of_their_mean_size": 8.1}, "r²SCAN-D4 against ωB97M-V": {"on_each_member's_sign": {"agree": 5, "disagree": 0}, "on_each_pair's_order": {"agree": 10, "disagree": 0}, "mean_difference": -0.338, "mean_absolute_difference_as_percent_of_the_mean_size": 10.8, "mean_absolute_difference_in_changes_between_members_as_percent_of_their_mean_size": 17.8}, "B2GP-PLYP-D3(BJ) against ωB97M-V": {"on_each_member's_sign": {"agree": 5, "disagree": 0}, "on_each_pair's_order": {"agree": 10, "disagree": 0}, "mean_difference": -0.336, "mean_absolute_difference_as_percent_of_the_mean_size": 10.7, "mean_absolute_difference_in_changes_between_members_as_percent_of_their_mean_size": 13.9}, "CCSD(T) against ωB97M-V": {"on_each_member's_sign": {"agree": 5, "disagree": 0}, "on_each_pair's_order": {"agree": 10, "disagree": 0}, "mean_difference": -0.106, "mean_absolute_difference_as_percent_of_the_mean_size": 5.0, "mean_absolute_difference_in_changes_between_members_as_percent_of_their_mean_size": 12.6}}}, {"quantity": "the peak of the total cross section for ionisation by electrons, in Å²", "methods_and_checks": ["The binary-encounter-Bethe (BEB) model, on PySCF's Hartree–Fock orbitals with its threshold moved to DFT's ionisation energy, or on G₀W₀'s levels from ωB97X-D3(BJ). Both have core potentials beyond Ne. On 1 measured peak cross section of a transition metal's compound, BEB on Hartree–Fock's levels is off by 0.30 Å² (2.0%), but that is too few to judge."], "members": [{"member": "RuO", "BEB on Hartree–Fock's levels": 6.89, "BEB on G₀W₀'s levels": 8.33}, {"member": "RuOBr", "note": "The methods disagree on the spin of RuOBr: the doublet is lower in ωB97M-V, by up to 0.02 eV. The relaxed RuOBr is taken as the quartet in every method.", "BEB on Hartree–Fock's levels": 9.85, "BEB on G₀W₀'s levels": 11.4}, {"member": "RuOBr2", "note": "The methods disagree on the spin of RuOBr2: the triplet is lower in r²SCAN-D4, by up to 0.03 eV. The relaxed RuOBr2 is taken as the singlet in every method. In the reference determinant of CCSD(T), RuOBr2 is a mixture of spins (⟨S²⟩ is 0.43, against 0.00 for a pure singlet), which makes CCSD(T) less sure.", "BEB on Hartree–Fock's levels": 12.7, "BEB on G₀W₀'s levels": 14.9}, {"member": "RuOBr3", "BEB on Hartree–Fock's levels": 16.1, "BEB on G₀W₀'s levels": 18.9}, {"member": "RuOBr4", "BEB on Hartree–Fock's levels": 19.8, "BEB on G₀W₀'s levels": 23.5}], "agreement": {"BEB on G₀W₀'s levels against BEB on Hartree–Fock's levels": {"on_each_member's_sign": {"agree": 5, "disagree": 0}, "on_each_pair's_order": {"agree": 10, "disagree": 0}, "mean_difference": 2.34, "mean_absolute_difference_as_percent_of_the_mean_size": 17.9, "mean_absolute_difference_in_changes_between_members_as_percent_of_their_mean_size": 18.0}}}, {"quantity": "the mean static electronic polarisability, in Å³", "methods_and_checks": ["ωB97M-V without its VV10 term, in PySCF, with all electrons in x2c-TZVPPall and diffuse functions. The polarisability is the electronic part alone, from the dipole in small static fields. The check that follows covers only the members that are marked as within it. On 16 measured polarisabilities (of hydrides, halides, three metallocenes and OsO4), ωB97M-V is off by a mean of 0.31 Å³ (3.6%), which passes the limit of 6% that was set beforehand, as do its trends."], "members": [{"member": "RuO", "ωB97M-V": 7.04}, {"member": "RuOBr", "note": "The methods disagree on the spin of RuOBr: the doublet is lower in ωB97M-V, by up to 0.02 eV. The relaxed RuOBr is taken as the quartet in every method.", "ωB97M-V": 9.53}, {"member": "RuOBr2", "note": "The methods disagree on the spin of RuOBr2: the triplet is lower in r²SCAN-D4, by up to 0.03 eV. The relaxed RuOBr2 is taken as the singlet in every method. In the reference determinant of CCSD(T), RuOBr2 is a mixture of spins (⟨S²⟩ is 0.43, against 0.00 for a pure singlet), which makes CCSD(T) less sure.", "ωB97M-V": 12.9}, {"member": "RuOBr3", "ωB97M-V": 16.8}, {"member": "RuOBr4", "ωB97M-V": 20.1}]}]}